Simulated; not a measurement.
{"formula": "MgPd5Au2", "space_group": "I4/mmm", "property": "plasma frequency and Fermi velocity", "method": {"name": "r²SCAN", "program": "The DFT code and BoltzTraP2 26.3.1", "known_error": "In our tests on 28 metals, its plasma frequencies missed the measured ones by 13% in the median and were mostly too high, most of all in the magnets Fe and FeSn, at 1.7 and 2.6 times the measured."}, "notes": ["BoltzTraP2 interpolated the bands from 2601 irreducible k-points. The sums over the Fermi surface are at 300 K, without spin–orbit coupling. The plasma frequency is Drude's, unscreened. All electrons are taken to have one mean free path λ, which isn't calculated. Correlations that make electrons heavier are left out."], "structure": {"cell": {"a": 5.623, "c": 7.91}, "sites": [["Mg", "2a", 0, 0, 0], ["Pd", "2b", 0, 0, 0.5], ["Pd", "8f", 0.25, 0.25, 0.25], ["Au", "4c", 0, 0.5, 0]], "relaxed_in": "r²SCAN", "starting_structure": "a calculated one from the Alexandria database"}, "values": {"plasma_frequency_eV": 5.66, "rms_fermi_velocity_1e5_m_per_s": 5.62, "resistivity_times_mean_free_path_1e-16_ohm_m2": 10.3, "lowest_plasma_frequency_eV": 5.14, "highest_plasma_frequency_eV": 5.9, "resistivity_times_mean_free_path_along_best_axis_1e-16_ohm_m2": 9.12, "resistivity_times_mean_free_path_along_worst_axis_1e-16_ohm_m2": 13.6}, "ground_state": {"method": "r²SCAN", "program": "dft", "energy_above_hull_meV_per_atom": 0, "magnetic_order": "none"}, "notes_on_the_results": {"notes": ["The plasma frequency is 5.90 eV in the ab plane and 5.14 along c, with a root mean square of 5.66. On their own k-mesh, these sums have 0.61 states per eV and atom at the Fermi level.", "The resistivity times λ is 9.12 × 10⁻¹⁶ Ω m² in the ab plane and 13.6 along c, with a harmonic mean of 10.3."]}, "run_times": {"this_property": ["r²SCAN single point with band energies, 2 runs (8 atoms, 7×7×7 k-mesh): 15 s (bands at 66 k-points) and 24 s (bands at 163 k-points) on 4 vCPUs (AMD EPYC).", "r²SCAN single point with band energies, 9 runs (8 atoms, 7×7×7 k-mesh): from 12 s (bands at 320 k-points) to 23 s (bands at 405 k-points) on 16 vCPUs (AMD EPYC), summing to 2.5 min.", "BoltzTraP2, band interpolation and Boltzmann transport, 5 runs (8 atoms, 14 bands): from 16 s (66 irreducible k-points) to 58 s (2,601 irreducible k-points) on 4 vCPUs (Intel Xeon), summing to 2.2 min.", "Together these used 52 vCPU-minutes."]}}